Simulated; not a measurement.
{"material": "amorphous ZrO₂", "defect": "Se in place of Zr", "method": "These results are calculated by density functional theory, in the hybrid HSE06 unless a key names another functional. The film is modelled by 6 periodic cells, with no surface, which were chosen from 12 for a low energy and a wide gap. First the learned potential PET-MAD-S 1.6 quenched them from the melt at about 70 K/ps, with springs to keep hot anions from pairing. r²SCAN then aged each by keeping whichever of over 100 local disturbances lowered it, and r²SCAN+rVV10 relaxed it to zero stress. Plain r²SCAN then relaxed its atoms once more. Each site is a random Zr atom of a cell. The film only relaxes about the defect, and isn't melted or annealed with it, so an impurity that was there during growth may be bonded otherwise. Our plane-wave PAW DFT code relaxed each charge at fixed volume and spin, first in r²SCAN (500 eV) from distorted starts and from the neighbouring charges' structures, and then in HSE06 (450 eV) from the best of those, at Γ. Spin–orbit coupling and zero-point motion are left out. Charged cells have Kumagai and Oba's correction, and vertical levels that of Gake et al., both in our own code, with the film's dielectric constants from perturbation theory in r²SCAN, at Γ in one to three of its cells.", "known_error": "In our tests, mostly on vacancies, H and main-group guests in oxides and nitrides, a site's thermodynamic level in HSE06 moved by 0.05 eV in VASP at the same structures (root mean square), by 0.2 in a cell four times as large, and by 0.2 with 60% more starts, which moved a mean of six sites by 0.1. Most hardly moved, and a few by 1 eV or more. Those starts moved HSE06's vertical levels by 0.4 eV, and formation energies in both HSE06 and r²SCAN by 0.2, apart from two sites in Si₃N₄. Where we compared them, HSE06's gaps of such cells lay from about 1.5 eV under measured ones (SiO₂ and AlN) to about 1 over (Nb₂O₅), so whether a level near an edge is in a real film's gap isn't settled.", "check_against_measurements": "In HSE06, eleven vertical levels in amorphous oxides were 0.9 eV from measured absorption, photoemission and detrapping energies (root mean square), which misses our bar of 0.6, though an absorption also has the attraction that these leave out. The error in a change was 1.2 eV, against 2.1 for predicting none. HSE06's thermodynamic levels in two silicate glasses failed against redox potentials in melts: under 80% of pairs were in order, and changes were worse than predicting none. A melt compensates each charge and these cells don't, and the errors follow the defect's charge, by about 1 eV for each unit.", "definitions": "A level is the Fermi level at which two relaxed charges are equal in energy, whatever barrier lies between them. A vertical level keeps the atoms of its first charge, and has no attraction between electron and hole. Each method's edges are its own highest filled and lowest empty levels of the same cell with nothing added. They can be tail states, and they and the film's own traps can lie on the miscoordinated atoms that a fast quench leaves. U is the level at which a charge gains an electron less that at which it loses one. It is given only at sites where every carrier is on or beside the defect, and the spin on the Se changes in both steps with no bond between anions made or broken, so its mean needn't be the difference of the mean levels. A carrier counts as spread if under about half of it lies in a sphere of 15 atoms' volume. So small a cell can't hold a shallow, hydrogen-like state. A state with no unpaired electron is spin-restricted. Each method has its own state of each charge, which is the lowest that it found, except that one with a spread carrier has to be 0.7 eV lower to count, and one with a carrier trapped elsewhere 0.5 eV. Charges that weren't tried can be lower, as the film itself can trap further carriers. A bond is any contact within 0.45 Å of the covalent radii's sum that no third atom bridges at over 80°. Formation energies have the Fermi level at the method's own valence edge, and exchange atoms with trigonal Se and ω-Zr. They leave out what the glass itself gained, where undoing the defect shows a gain. If the Se held all the change, its formal valence would be the charge plus 4. An atom's spin or share is that in its Voronoi cell.", "charges_tried": ["+2", "+1", "0", "−1"], "site": "2 of 6", "place_angstrom": [7.44, 0.43, 2.96], "bonds_of_the_Zr_that_was_there_in_r2scan": "O at 2.05, O at 2.07, O at 2.11, O at 2.14, O at 2.16, O at 2.17 Å", "the_host_cells_atoms_by_number_of_bonds_in_r2scan": {"O": {"2": 3, "3": 43, "4": 26}, "Zr": {"5": 1, "6": 15, "7": 16, "8": 4}}, "structure_before_relaxing_made_from_the_r2scan_host": {"lattice_angstrom": [[10.861, 0.151, -0.11], [0.15, 10.76, 0.045], [-0.113, 0.045, 11.464]], "positions_angstrom": {"O1": [0.73, 4.31, 7.29], "O2": [6.19, 6.11, 2.67], "O3": [8.78, 1.59, 7.95], "O4": [4.35, 8.71, 2.46], "O5": [4.2, 3.57, 3.59], "O6": [9.13, 3.8, 9.23], "O7": [7.6, 9.47, 9.8], "O8": [1.07, 7.69, 3.89], "O9": [5.86, 8.81, 6.15], "O10": [7.68, 1.45, 10.52], "O11": [7.83, 4.8, 4.19], "O12": [6.76, 4.52, 10.33], "O13": [4.13, 9.44, 11.27], "O14": [4.54, 1.29, 11.32], "O15": [1.92, 7.58, 10.97], "O16": [0.41, 2.26, 9.18], "O17": [2.06, 2.89, 0.31], "O18": [6.11, 3.83, 1.19], "O19": [1.89, 5.22, 5.14], "O20": [6.24, 3.5, 5.52], "O21": [0.19, 0.56, 0.43], "O22": [4.6, 7.07, 7.99], "O23": [7.41, 7.14, 4.8], "O24": [0.77, 10.2, 3.79], "O25": [3.66, 10.44, 4.67], "O26": [0.07, 10.2, 6.84], "O27": [3.08, 10.4, 7.68], "O28": [3.69, 4.33, 6.91], "O29": [3.76, 1.9, 5.94], "O30": [10.2, -0.07, 9.42], "O31": [2.92, 2.02, 8.66], "O32": [1.68, 2.32, 4.25], "O33": [6.6, 6.89, 9.81], "O34": [0.8, 1.76, 6.66], "O35": [5.22, 6.02, 5.3], "O36": [10.17, 5.62, 4.28], "O37": [10.24, 1.79, 2.98], "O38": [8.07, 9.63, 7.39], "O39": [2.84, 6.3, 2.16], "O40": [9.06, 10.29, 1.9], "O41": [8.75, 6.04, 10.92], "O42": [6.71, 9.46, 3.83], "O43": [2.85, 5.44, 9.22], "O44": [2.15, 10.86, 10.16], "O45": [7.63, 2.49, 3.04], "O46": [9.8, 7.99, 6.16], "O47": [0.65, 5.04, 10.47], "O48": [8.58, 4.92, 1.79], "O49": [0.96, 8.74, 9.03], "O50": [7.55, 6.92, 7.42], "O51": [1.6, 6.89, 7.17], "O52": [6.26, 4.65, 7.89], "O53": [5.37, 1.07, 2.92], "O54": [9.03, 4.99, 6.86], "O55": [10.57, 6.73, 1.85], "O56": [10.1, 6.87, 8.51], "O57": [10.09, 3.06, 0.39], "O58": [6.09, 0.96, 6.67], "O59": [9.24, 8.35, 3.64], "O60": [0.41, 4.04, 2.4], "O61": [6.71, 10.44, 1.16], "O62": [7.72, 7.58, 1.28], "O63": [10.16, 8.82, 0.2], "O64": [8.83, 10.87, 4.72], "O65": [4.8, 6.33, 11.43], "O66": [9.67, 2.81, 5.3], "O67": [4.3, 3.73, 10.22], "O68": [3.55, 7.81, 4.91], "O69": [1.77, 8.99, 1.58], "O70": [2.76, 0.76, 2.15], "O71": [5.67, 1.89, 8.96], "O72": [5.43, 10.08, 8.53], "Zr73": [6.92, 5.76, 0.53], "Zr74": [5.48, 7.71, 4.08], "Zr75": [2.1, 3.29, 6.04], "Zr76": [3.45, 6.35, 6.39], "Zr77": [9.7, 1.86, 10.3], "Zr78": [2.2, 3.52, 9.95], "Zr79": [5.98, 2.73, 10.94], "Zr80": [10.01, 8.99, 7.95], "Zr81": [4.66, 10.47, 6.44], "Zr82": [8.51, 6.56, 3.11], "Zr83": [-0.11, 6.03, 6.3], "Zr84": [0.94, 1.93, 1.68], "Zr85": [8.24, 5.58, 8.99], "Zr86": [4.92, 5.52, 9.45], "Zr87": [8.14, 9.26, 0.3], "Zr88": [8.09, 9.03, 5.37], "Zr89": [9.41, 3.56, 3.41], "Zr90": [4.7, 10.61, 1.38], "Zr91": [6.38, 8.25, 8.31], "Zr92": [7.22, 0.53, 8.55], "Zr93": [1.25, 6.65, 9.27], "Zr94": [5.25, 2.88, 7.09], "Zr95": [7.05, 5.39, 6.02], "Zr96": [2.51, 9.1, 3.61], "Zr97": [10.63, 8.91, 2.32], "Zr98": [10.33, 5.08, 0.46], "Zr99": [10.6, 0.93, 4.9], "Zr100": [3.9, 0.38, 9.58], "Zr101": [9.94, 3.18, 7.4], "Zr102": [0.9, 9.53, 11.03], "Zr103": [3.56, 7.54, 0.77], "Zr104": [1.12, 0.43, 8.23], "Zr105": [6.09, 3.96, 3.24], "Zr106": [1.28, 5.77, 3.23], "Zr107": [3.61, 1.68, 3.81], "Se108": [7.44, 0.43, 2.96]}}, "gap_in_hse06_ev": 5.35, "gap_in_r2scan_ev": 4.2, "levels": [{"charges": "+2/+1", "above_valence_edge_in_hse06_ev": 2.53, "below_conduction_edge_in_hse06_ev": 2.82, "above_valence_edge_in_r2scan_ev": 1.51, "notes_on_hse06": ["Here the spin changes on the atoms beside the Se, and hardly on the Se itself."]}, {"charges": "+1/0", "above_valence_edge_in_hse06_ev": 1.19, "below_conduction_edge_in_hse06_ev": 4.15, "above_valence_edge_in_r2scan_ev": 0.48, "notes_on_hse06": ["Here the spin changes on the atoms beside the Se, and hardly on the Se itself."]}, {"charges": "0/−1", "above_valence_edge_in_hse06_ev": 3.9, "below_conduction_edge_in_hse06_ev": 1.45, "above_valence_edge_in_r2scan_ev": 3.02}, {"charges": "+2/0", "above_valence_edge_in_hse06_ev": 1.86, "below_conduction_edge_in_hse06_ev": 3.49, "above_valence_edge_in_r2scan_ev": 0.99}], "vertical_levels": [{"from_charge": "+1", "to_charge": "+2", "above_valence_edge_in_hse06_ev": -0.57, "below_conduction_edge_in_hse06_ev": 5.92, "notes_on_hse06": ["Here it lies within the valence band."]}, {"from_charge": "+1", "to_charge": "0", "above_valence_edge_in_hse06_ev": 2.82, "below_conduction_edge_in_hse06_ev": 2.53}, {"from_charge": "0", "to_charge": "+1", "above_valence_edge_in_hse06_ev": 0.05, "below_conduction_edge_in_hse06_ev": 5.3}, {"from_charge": "−1", "to_charge": "0", "above_valence_edge_in_hse06_ev": 1.24, "below_conduction_edge_in_hse06_ev": 4.11}], "states_in_hse06": [{"charge": "+2", "unpaired_electrons": 0, "lowest_of_the_charges_tried_at_fermi_levels": "below 1.86 eV", "formation_energy_in_r2scan_ev": 7.94, "correction_included_in_hse06_ev": 0.18, "bonds_of_the_added_Se": "O at 1.64, O at 1.64, O at 1.65, O at 1.67 Å", "other_minima": [{"uncorrected_energy_over_this_in_hse06_ev": 0.3, "unpaired_electrons": 0}], "unpaired_electrons_tried_in_either_method": [0], "starts": {"HSE06": 2, "r²SCAN": 14}, "largest_force_ev_per_angstrom": 0.036, "relaxed_positions_of_atoms_that_moved_over_0.15_angstrom": {"O2": [6.03, 5.64, 2.5], "O9": [5.91, 8.96, 6.15], "O11": [7.81, 4.65, 4.08], "O18": [6.39, 3.55, 1.13], "O23": [7.02, 7.13, 4.43], "O26": [0.26, 10.25, 6.83], "O31": [2.87, 1.93, 8.84], "O33": [6.66, 6.82, 9.57], "O34": [0.89, 1.85, 6.76], "O35": [5.02, 5.83, 5.29], "O37": [10.41, 1.86, 3.01], "O39": [3.16, 6.47, 2.45], "O40": [9.06, 10.56, 2.18], "O42": [6.96, 10.23, 3.92], "O44": [2.15, 10.68, 10.21], "O45": [7.8, 2.01, 3.26], "O49": [0.79, 8.61, 9.15], "O50": [7.47, 7.03, 7.02], "O53": [5.26, 1.48, 2.76], "O56": [10.03, 6.81, 8.37], "O59": [9.07, 8.33, 3.59], "O61": [6.72, 10.27, 1.08], "O62": [7.6, 7.4, 1.29], "O63": [10.02, 8.98, 0.45], "O64": [9.14, 10.9, 4.84], "Zr73": [6.92, 5.54, 0.51], "Zr74": [4.95, 6.93, 3.64], "Zr80": [10.11, 9.06, 7.78], "Zr87": [8.0, 9.1, 0.26], "Zr88": [7.88, 8.74, 5.43], "Zr89": [9.59, 3.63, 3.46], "Zr90": [4.88, 10.68, 1.48], "Zr95": [6.97, 5.33, 5.86], "Zr97": [10.66, 8.87, 2.48], "Zr99": [10.97, 1.08, 4.93], "Zr103": [3.59, 7.66, 0.68], "Zr105": [6.01, 3.5, 3.17], "Se108": [8.08, 0.4, 3.42]}}, {"charge": "+1", "unpaired_electrons": 1, "carriers": "on or beside the defect", "formation_energy_in_r2scan_ev": 9.44, "correction_included_in_hse06_ev": 0.0, "bonds_of_the_added_Se": "O at 1.72, O at 1.73, O at 1.76 Å", "atoms_with_most_spin": [{"atom": "O42", "spin": 0.68, "from_the_added_atom_angstrom": 2.6, "bonds": "Zr at 2.12, Zr at 2.13 Å"}, {"atom": "O9", "spin": 0.28, "from_the_added_atom_angstrom": 4.3, "bonds": "Zr at 2.12, Zr at 2.28, Zr at 2.34, Zr at 2.51 Å"}], "other_minima": [{"uncorrected_energy_over_this_in_hse06_ev": 0.18, "unpaired_electrons": 1}], "unpaired_electrons_tried_in_either_method": [1], "starts": {"HSE06": 2, "r²SCAN": 19}, "largest_force_ev_per_angstrom": 0.033, "relaxed_positions_of_atoms_that_moved_over_0.15_angstrom": {"O2": [6.24, 6.32, 2.57], "O11": [7.7, 4.62, 4.01], "O32": [1.64, 2.3, 4.41], "O37": [10.43, 1.88, 3.0], "O40": [9.1, 10.6, 2.0], "O42": [6.43, 9.37, 4.13], "O45": [7.9, 2.17, 3.0], "O53": [5.3, 1.44, 2.87], "O59": [9.03, 8.42, 3.53], "O61": [6.64, 10.27, 1.2], "O62": [7.81, 7.56, 1.13], "O63": [10.12, 9.0, 0.36], "Zr74": [5.42, 7.51, 4.01], "Zr88": [8.05, 8.88, 5.41], "Zr95": [7.04, 5.26, 5.93], "Zr99": [10.82, 1.05, 4.88], "Zr105": [6.02, 3.42, 3.22], "Se108": [7.84, 0.45, 3.11]}}, {"charge": "0", "unpaired_electrons": 0, "carriers": "on or beside the defect", "lowest_of_the_charges_tried_at_fermi_levels": "above 1.86 eV and below 3.90 eV", "formation_energy_in_r2scan_ev": 9.92, "bonds_of_the_added_Se": "O at 1.72, O at 1.75, O at 1.76 Å", "unpaired_electrons_tried_in_either_method": [0, 2], "starts": {"HSE06": 2, "r²SCAN": 31}, "largest_force_ev_per_angstrom": 0.023, "relaxed_positions_of_atoms_that_moved_over_0.15_angstrom": {"O2": [6.26, 6.28, 2.58], "O11": [7.72, 4.61, 4.04], "O23": [7.45, 7.0, 4.82], "O32": [1.65, 2.3, 4.41], "O37": [10.43, 1.87, 3.0], "O40": [9.08, 10.56, 2.01], "O42": [6.61, 9.2, 3.9], "O45": [7.91, 2.2, 2.98], "O53": [5.3, 1.46, 2.86], "O62": [7.8, 7.57, 1.16], "O63": [10.12, 8.99, 0.36], "Zr74": [5.48, 7.58, 4.0], "Zr88": [7.98, 8.91, 5.35], "Zr99": [10.81, 1.05, 4.89], "Zr105": [6.03, 3.45, 3.23], "Se108": [7.81, 0.46, 3.09]}}, {"charge": "−1", "unpaired_electrons": 1, "carriers": "on or beside the defect", "lowest_of_the_charges_tried_at_fermi_levels": "above 3.90 eV", "formation_energy_in_r2scan_ev": 12.94, "correction_included_in_hse06_ev": 0.14, "bonds_of_the_added_Se": "O at 1.74, O at 1.76 Å", "atoms_with_most_spin": [{"atom": "Se108", "spin": 0.62}, {"atom": "O45", "spin": 0.13, "from_the_added_atom_angstrom": 1.7, "bonds": "Se at 1.74, Zr at 2.20, Zr at 2.24 Å"}], "other_minima": [{"uncorrected_energy_over_this_in_hse06_ev": 0.21, "unpaired_electrons": 1}], "unpaired_electrons_tried_in_either_method": [1], "starts": {"HSE06": 2, "r²SCAN": 24}, "largest_force_ev_per_angstrom": 0.02, "relaxed_positions_of_atoms_that_moved_over_0.15_angstrom": {"O7": [8.02, 9.36, 9.58], "O9": [5.64, 8.73, 6.26], "O13": [3.85, 9.41, 11.28], "O38": [7.96, 9.66, 7.24], "O40": [9.13, 10.11, 1.73], "O42": [6.63, 9.41, 3.96], "O53": [5.44, 1.1, 2.77], "O61": [6.53, 10.05, 0.79], "O62": [7.84, 7.5, 1.28], "O63": [10.32, 8.71, 0.07], "O64": [8.99, 10.87, 4.81], "Zr80": [9.84, 9.02, 8.13], "Zr88": [8.21, 9.1, 5.25], "Zr90": [4.72, 10.47, 1.27], "Zr105": [6.04, 4.13, 3.24], "Se108": [7.13, 0.84, 3.17]}}]}